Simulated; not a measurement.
{"property": "migration barrier of a dopant or an impurity", "host": "TaN", "host_structure": "WC-type", "guest": "Ni", "defect": "Ni on a site of Ta, paired with a vacancy of Ta", "definition": "The highest point of the lowest path that was found on which the guest can travel without end in at least one direction, counted from the defect's lowest form (a form is a relaxed local minimum). As for diffusion in equilibrium, the path needn't pass through that form, though a guest that starts there has to get out of it first. Only paths on which the vacancy stays within 4.2 Å of the guest's site count, so the path has any way that the vacancy needs round the guest as well as their exchange. At most one host atom may be on a site of another element, and it has to stay near the guest. It leaves out the energy to form the vacancy.", "method": "Plane-wave PAW DFT in our DFT code, on the host's r²SCAN lattice, with the supercell fixed and all atoms free. Forms were relaxed from many starts and joined by climbing-image elastic bands, in r²SCAN at 420 eV, in 96 sites with 2×2×2 k-points. In all it took 23 relaxations and 33 bands in r²SCAN. r²SCAN's barrier is from single points on the deciding structures, at 520 eV with 5×5×4 k-points. It has no spin polarisation. There is no zero-point, thermal, spin–orbit or added dispersion term.", "known_errors": "r²SCAN missed 10 measured activation energies of solutes in Cu and Al by 0.23 eV on average (at worst 0.56 too low). No other host was checked. The search can miss a lower form or path. A second one, with other random starts and twice the effort, moved 3 of 97 barriers by over 0.1 eV. VASP, on the same structures, came within 0.02 eV of 18 r²SCAN barriers of closed-shell defects in hosts with a gap, on average, and 0.11 at worst.", "migration_barrier_eV": {"r2SCAN": 2.81}, "r2SCAN_barrier_is_for_travel": "within the (0 0 1) plane", "highest_hop_in_which_the_guest_moves": {"top_over_the_lowest_form_eV": {"r2SCAN": 1.55}, "top_over_its_own_lower_end_in_r2SCAN_as_relaxed_eV": 1.45}, "directions": {"about": "These are r²SCAN's as relaxed, and those by extent count from form A. Directions and planes are in the conventional cell, and stand for their equivalents, which together may span more dimensions than one path does. All but the lowest had a lighter search, and so are upper bounds.", "r2SCAN_barriers_by_extent_of_travel_eV": {"within the (0 0 1) plane": 2.82, "in all three dimensions": 3.9}}, "path": {"about": "Structures and energies here are r²SCAN's as relaxed, before the final single points, and energies count from form A. A letter stands for all of a form's copies by symmetry, and a hop may be taken either way. Up to five of the lowest forms are listed, with those on the path. Other atoms than those named may lie well off their sites.", "forms": {"A": {"r2SCAN_energy_eV": 0.0, "is": "Ni between the sites, which leaves two sites empty, 2.9 Å apart. Nearest to the guest are 3 N at 1.89 Å."}, "B": {"r2SCAN_energy_eV": 0.05, "is": "Ni 0.3 Å from a site of Ta, with a site of Ta empty 2.9 Å from its own. Nearest to the guest are 3 N at 2.07 to 2.15 Å, 3 N at 2.46 to 2.57 Å and 1 Ta at 2.57 Å."}, "C": {"r2SCAN_energy_eV": 0.5, "is": "Ni on a site of Ta, with a site of Ta empty 4.1 Å from its own. Nearest to the guest are 3 N at 2.02 to 2.15 Å and 1 N at 2.52 Å."}, "D": {"r2SCAN_energy_eV": 1.43, "is": "Ni 0.6 Å from a site of Ta, with a site of Ta empty 2.9 Å from its own. Nearest to the guest are 2 N at 1.93 to 2.09 Å, 2 N at 2.36 Å and 1 Ta at 2.39 Å."}, "E": {"r2SCAN_energy_eV": 3.82, "is": "Ni between the sites, which leaves two sites empty, 4.1 Å apart. Nearest to the guest are 3 N at 1.77 to 1.90 Å."}}, "hops": [{"hop": 1, "between": ["B", "D"], "largest_moves": "Ta by 1.6 Å and Ni by 0.4 Å", "r2SCAN_energies_along_it_eV": [0.05, 1.17, 1.92, 1.68, 1.43]}, {"hop": 2, "between": ["B", "B"], "largest_moves": "Ta by 2.6 Å", "r2SCAN_energies_along_it_eV": [0.05, 0.6, 1.78, 2.69, 2.82, 2.32, 0.84, 0.08], "is_the_highest": true}, {"hop": 3, "between": ["B", "B"], "largest_moves": "Ni by 3.2 Å", "r2SCAN_energies_along_it_eV": [0.05, 0.24, 0.53, 1.11, 1.49, 1.14, 0.56, 0.26, 0.04]}], "a_sequence_of_hops_that_repeats": [1, 1, 2, 3], "at_the_highest_saddle": "Nearest to the guest are 3 N at 2.09 to 2.13 Å, 2 N at 2.51 to 2.52 Å and 1 Ta at 2.57 Å.", "r2SCAN_top_of_the_lowest_path_found_that_passes_through_A_as_relaxed_eV": 4.05}, "r2SCAN_as_relaxed_by_sites_in_the_supercell_eV": {"96": 2.82}, "structures": {"about": "The cells are the host's r²SCAN ones. The atoms are those within 4.5 Å of the guest, in Å from it, as r²SCAN relaxed them. The saddle needn't lie beside the lowest form.", "space_group": "P-6m2 (187)", "conventional_cell_ang": [[2.936, 0.0, 0.0], [-1.468, 2.543, 0.0], [0.0, 0.0, 2.885]], "supercell_ang": [[0.0, -10.171, 0.0], [-8.808, 5.085, 0.0], [0.0, 0.0, -11.538]], "lowest_form": ["Ni 0.00 0.00 0.00", "N -1.64 -0.95 -0.02", "N 1.64 -0.95 -0.02", "N 0.00 1.89 -0.02", "Ta -2.91 -0.04 1.43", "Ta -1.49 -2.50 1.43", "Ta -1.42 2.54 1.43", "Ta 1.49 -2.50 1.43", "Ta 1.42 2.54 1.43", "Ta 2.92 -0.04 1.43", "Ta -2.91 -0.04 -1.48", "Ta -1.49 -2.50 -1.48", "Ta -1.42 2.55 -1.48", "Ta 1.49 -2.50 -1.48", "Ta 1.42 2.55 -1.47", "Ta 2.92 -0.04 -1.47", "N -2.89 1.67 -0.02", "N 0.00 -3.34 -0.02", "N 2.90 1.67 -0.02", "N -1.55 -0.89 2.92", "N 0.00 1.79 2.92", "N 1.55 -0.89 2.92", "N -1.55 -0.89 -2.97", "N 1.55 -0.89 -2.97", "N 0.00 1.79 -2.97", "Ta 0.00 0.00 4.22", "Ta 0.00 0.00 -4.26", "N -2.91 1.68 2.84", "N 0.00 -3.36 2.84", "N 2.91 1.68 2.84", "N -2.91 1.68 -2.89", "N 0.00 -3.36 -2.89", "N 2.91 1.68 -2.89", "N -4.41 -0.85 -0.02", "N -2.94 -3.40 -0.02", "N -1.47 4.25 -0.02", "N 2.95 -3.40 -0.02", "N 4.42 -0.85 -0.02", "N 1.47 4.25 -0.02"], "highest_saddle": ["Ni 0.00 0.00 0.00", "N 0.12 1.73 1.17", "N -1.44 -0.98 1.17", "N 1.49 -0.87 1.25", "N 0.13 1.74 -1.81", "N -1.45 -0.99 -1.81", "Ta 0.08 -0.06 2.57", "N 1.54 -0.89 -1.91", "Ta -1.27 2.46 -0.31", "Ta -2.77 -0.14 -0.31", "Ta 2.52 -1.36 -0.32", "Ta 1.57 2.47 -0.31", "Ta -1.36 -2.61 -0.31", "Ta 0.08 -0.06 -3.12", "N -2.75 1.58 1.15", "N -2.75 1.58 -1.76", "N 3.01 1.73 1.18", "N 0.00 -3.48 1.18", "Ta -1.36 2.49 2.58", "Ta -2.84 -0.08 2.58", "N 3.01 1.73 -1.79", "N 0.00 -3.49 -1.79", "Ta 1.57 2.51 2.58", "Ta 1.54 -2.61 2.50", "Ta 3.02 -0.04 2.51", "Ta -1.40 -2.62 2.58", "Ta -1.36 2.49 -3.20", "Ta -2.84 -0.08 -3.20", "N 0.09 1.63 4.03", "N -1.37 -0.91 4.03", "Ta 1.56 2.51 -3.19", "Ta 1.55 -2.61 -3.13", "Ta 3.03 -0.05 -3.14", "Ta -1.40 -2.62 -3.19", "N 1.56 -0.91 4.00"]}, "warnings_in_any_run_including_those_set_aside": {"cutoff_below_recommended": "The cutoff of 420 eV is below the recommended 500 eV.", "neb_electronic_states": "The barrier may be based on energies from two different electronic states.", "neb_end_point": "The last end point has a residual force of 0.119 eV/Å, so the barrier from this end point is underestimated."}, "run_times": ["a stretch of the search, which is many r²SCAN relaxations and elastic bands, in our DFT code, 3 runs (95 atoms): 704 to 6,855 s each on 16 vCPUs (AMD EPYC).", "r²SCAN single point, at the higher cutoff and on the finer mesh, in our DFT code, 4 runs (95 atoms): 284 to 377 s each on 16 vCPUs (AMD EPYC)."]}